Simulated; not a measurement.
{"formula": "Ce2AgO2S2", "space_group": "P-3m1", "property": "relaxed structure and formation energy", "method": {"name": "r²SCAN", "program": "dft", "known_error": "On compounds other than oxides and halides in our tests, it missed measured formation enthalpies by 0.06 eV per atom and volumes by 1.6% on average. Its competing phases and elements may have used any of our builds. Put on one zero, their energies agreed within 0.13 meV per atom in nine of ten, but about one magnetic run in fifty ended in another state."}, "notes": ["A learned potential took the relaxation's first steps, and DFT finished it. No distortion of lower symmetry was looked for, except any that an order of spins or orbitals brings, so the crystal may be unstable against one.", "The hull is built from a list of measured and predicted phases of these elements, in the same method. Most of those were relaxed by a learned potential and then loosely by DFT, which in a few left the potential's cell as it was.", "In our tests the cohesive energies of 22 transition metals missed by 0.4 eV per atom on average, and a compound carries its elements' errors in proportion.", "Our list of phases has no other structure of this formula, so none was compared.", "r²SCAN leaves the 4f electron of trivalent Ce at the Fermi level, which can make an insulator a metal. A partly filled 4f shell has several states in r²SCAN, and a calculation can end in one that is up to 0.1 eV per atom above the lowest.", "r²SCAN can give a metal moments that are too large, or that the real one lacks, and can choose the wrong order.", "The moment on Ce is the spin alone, without the orbital moment, which opposes the spin and is usually larger."], "caution": "Some of these results are doubtful; see the notes after them.", "structure": {"cell": {"a": 3.987, "c": 10.946}, "sites": [["Ag", "1a", 0, 0, 0], ["Ce", "2d", "1/3", "2/3", 0.362], ["O", "2d", "1/3", "2/3", 0.5742], ["S", "2c", 0, 0, 0.2135]], "relaxed_in": "r²SCAN", "before_relaxation": {"source": "a calculated one from the Alexandria database", "space_group": "P-3m1", "cell": {"a": 3.999, "c": 10.965}, "sites": [["Ag", "1a", 0, 0, 0], ["Ce", "2d", "1/3", "2/3", 0.3627], ["O", "2d", "1/3", "2/3", 0.5744], ["S", "2c", 0, 0, 0.2148]]}}, "values": {"formation_energy_eV_per_atom": -2.455, "energy_above_hull_meV_per_atom": 78, "cohesive_energy_eV_per_atom": 5.66, "band_gap_eV": 0.0, "states_at_fermi_level_per_eV_per_atom": 0.68, "unenhanced_sommerfeld_coefficient_mJ_per_K2_per_mol_of_atoms": 1.6, "density_g_per_cm3": 5.34, "volume_Å3_per_atom": 21.52, "magnetic_order": "ferromagnetic", "kind_of_order_is_decided_in_this_method": false, "net_moment_μB_per_formula_unit": 1.0, "dimensions_of_bonding": 3, "is_polar": false, "nearest_neighbours_Å": {"Ce–O": 2.32, "Ag–S": 2.34}, "neighbours": {"Ag": "2 S at 2.34 Å (180° apart)", "Ce": "4 O (1 at 2.32 and 3 at 2.41 Å) and 3 S at 2.82 Å", "O": "4 Ce (1 at 2.32 and 3 at 2.41 Å)", "S": "1 Ag at 2.34 Å and 3 Ce at 2.82 Å"}, "shortest_distances_of_other_pairs_Å": {"Ce–Ce": 3.8, "Ag–Ag": 3.99}, "lowest_mixture_of_other_formulas": [{"formula": "Ce4O4S3", "space_group": "Pbam", "share_of_atoms": 0.786, "formation_energy_eV_per_atom": -3.19, "structure_is_from": "the Materials Project"}, {"formula": "Ag2S", "space_group": "Cmcm", "share_of_atoms": 0.214, "formation_energy_eV_per_atom": -0.125, "structure_is_from": "the Materials Project"}], "energy_above_that_mixture_meV_per_atom": 78}, "notes_on_the_results": {"notes": ["The states at the Fermi level are averaged over about 0.1 eV. Its bands overlap so little that this average may be what gives it most of them, so they and the Sommerfeld coefficient are only rough.", "Through its 4 O and 3 S, Ce shares edges with 9 Ce. That count leaves out Ag.", "The formation energy is relative to fcc Ag, fcc Ce, O₂ molecules and orthorhombic S₈.", "The magnetic order is undecided, since the lowest states are too close to rank with confidence.", "Any gap is under 0.05 eV, as the valence and conduction bands touch or nearly do."]}, "run_times": {"relaxation_and_ground_state": ["The learned potential PET-MAD, first guess at the structure, which DFT may not use (7 atoms): 15 s on 4 vCPUs (Intel Xeon).", "r²SCAN single point, 12 runs: from 9 s (7 atoms, 243 k-points, light settings) to 33 s (7 atoms, 144 k-points, spin-polarised, light settings) on 4 vCPUs (Intel Xeon), summing to 3.7 min.", "r²SCAN single point, 9 runs (spin-polarised): from 5 s (7 atoms, 735 k-points) to 49 s (28 atoms, 288 k-points) on 16 vCPUs, summing to 3.0 min.", "r²SCAN relaxation (7 atoms, 400 k-points, spin-polarised, 7 steps): 14 s on 16 vCPUs (Intel Xeon).", "r²SCAN single point with band energies, 2 runs (7 atoms, 1,152 k-points, spin-polarised): 7 s (bands at 16 k-points) and 11 s (bands at 206 k-points) on 16 vCPUs (AMD EPYC).", "Together these used 73 vCPU-minutes."]}}